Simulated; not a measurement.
{"formula": "V13Fe2", "space_group": "P-1", "property": "electric field gradients and quadrupole couplings", "method": {"name": "r²SCAN", "program": "dft", "known_error": "In our tests on 74 crystals, none a known magnet or with a U, 83 quadrupole couplings lay typically 10% from the measured ones, but small ones can be far off, and in four salts with nearly degenerate d orbitals Fe's Mössbauer splittings were mostly 1.6 to 3 times too large."}, "notes": ["The gradients are for atoms at rest. Vzz is the tensor's principal value of largest size. A coupling is the size of eQVzz/h, for the isotope's tabulated quadrupole moment Q (Stone, IAEA, INDC(NDS)-0833, 2021). A site's number counts its element's sites in the structure's order.", "The gradients are those of the magnetic state, whose order, uneven filling of the orbitals or slight distortion can give a site a gradient or an asymmetry that the structure's symmetry forbids. Where it makes a site's atoms differ, the largest is given. An NQR line leaves out the hyperfine field of that order, which would split it.", "The remaining notes are on the crystal's structure and ground state.", "r²SCAN puts the magnetic metals Cr, Fe and Co too low in energy beside many of their compounds, so one that has been made can seem unstable, most of all where that element is among its competing phases.", "r²SCAN can give a metal moments that are too large, or that the real one lacks, and can choose the wrong order."], "caution": "Some of these results are doubtful; see the notes after them.", "values": {"sites": {"V1": {"Vzz_1e21_V_per_m2": 2.11, "asymmetry": 0.24, "Vzz_axis": "at 54° to its shortest bond (to V)", "isotope": "51V", "quadrupole_coupling_size_MHz": 2.66, "highest_NQR_line_MHz": 0.566}, "V2": {"Vzz_1e21_V_per_m2": 0.65, "asymmetry": 0.69, "Vzz_axis": "at 46° to its shortest bond (to V)", "isotope": "51V", "quadrupole_coupling_size_MHz": 0.821, "highest_NQR_line_MHz": 0.167}, "V3": {"Vzz_1e21_V_per_m2": -0.49, "asymmetry": 0.25, "Vzz_axis": "at 55° to its shortest bond (to Fe)", "isotope": "51V", "quadrupole_coupling_size_MHz": 0.611, "highest_NQR_line_MHz": 0.13}, "V4": {"Vzz_1e21_V_per_m2": 1.07, "asymmetry": 0.33, "Vzz_axis": "at 51° to its shortest bond (to V)", "isotope": "51V", "quadrupole_coupling_size_MHz": 1.35, "highest_NQR_line_MHz": 0.285}, "V5": {"Vzz_1e21_V_per_m2": 1.17, "asymmetry": 0.59, "Vzz_axis": "at 40° to its shortest bond (to V)", "isotope": "51V", "quadrupole_coupling_size_MHz": 1.47, "highest_NQR_line_MHz": 0.303}, "V6": {"Vzz_1e21_V_per_m2": -1.52, "asymmetry": 0.14, "Vzz_axis": "at 51° to its shortest bond (to Fe)", "isotope": "51V", "quadrupole_coupling_size_MHz": 1.91, "highest_NQR_line_MHz": 0.409}, "V7": {"Vzz_1e21_V_per_m2": 0.38, "asymmetry": 0.69, "Vzz_axis": "at 53° to its shortest bond (to Fe)", "isotope": "51V", "quadrupole_coupling_size_MHz": 0.478, "highest_NQR_line_MHz": 0.097}, "Fe": {"Vzz_1e21_V_per_m2": 1.71, "asymmetry": 0.51}}}, "structure": {"cell": {"a": 4.903, "b": 6.585, "c": 6.607, "alpha": 66.2, "beta": 82.08, "gamma": 81.65}, "sites": [["V", "1a", 0, 0, 0], ["V", "2i", 0.0666, 0.7313, 0.3999], ["V", "2i", 0.1955, 0.2054, 0.1972], ["V", "2i", 0.2688, 0.9358, 0.5994], ["V", "2i", 0.3268, 0.6652, -0.0005], ["V", "2i", 0.4102, 0.4028, 0.3932], ["V", "2i", 0.4642, 0.1364, 0.8002], ["Fe", "2i", 0.1337, 0.4671, 0.7988]], "relaxed_in": "r²SCAN", "starting_structure": "a calculated one from the Alexandria database"}, "ground_state": {"method": "r²SCAN", "program": "dft", "energy_above_hull_meV_per_atom": 6, "magnetic_order": "ferrimagnetic"}, "notes_on_the_results": {"notes": ["At V2, a coarser mesh of k-points changes the gradient by 5%.", "At V3, a coarser mesh of k-points changes the gradient by 8%.", "At V7, a coarser mesh of k-points changes the gradient by 11%.", "By Löwdin's projections, V1's d orbitals hold 4.07 electrons, and dxy + dx²−y² − (dxz + dyz)/2 − dz² is −0.01, with z along the axis of Vzz; V5's d orbitals hold 4.02 electrons, and dxy + dx²−y² − (dxz + dyz)/2 − dz² is −0.05, with z along the axis of Vzz; V6's d orbitals hold 4.04 electrons, and dxy + dx²−y² − (dxz + dyz)/2 − dz² is +0.01, with z along the axis of Vzz. These counts move charge from anions to cations, so they compare only between sites with like neighbours, and to about 0.03 electron. A positive imbalance makes Vzz more positive, but uneven p orbitals, which aren't counted, often outweigh it.", "At Fe, a coarser mesh of k-points may change the gradient by up to a quarter, or by 0.04 × 10²¹ V/m² where it is small."]}, "run_times": {"this_property": ["r²SCAN single point with electric field gradients, 2 runs (15 atoms, spin-polarised): 3.6 min (480 k-points) and 8.7 min (1,053 k-points) on 16 vCPUs (AMD EPYC).", "r²SCAN single point (15 atoms, 480 k-points, spin-polarised): 4.1 min on 16 vCPUs (AMD EPYC).", "Together these used 4.4 vCPU-hours."]}}